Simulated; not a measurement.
{"formula": "MnCr2F8", "space_group": "I-42m", "property": "lattice thermal conductivity", "of": {"temperature_K": 300}, "method": {"name": "the phonons' Boltzmann equation with three-phonon, four-phonon and isotope scattering but none by spins, and wave-like tunnelling between branches, on forces from r²SCAN+U", "program": "The DFT code, phono3py 4.13 and FourPhonon 1.3, with our own scripts for the force constants", "known_error": "In our test of r²SCAN near 300 K on 44 crystals that are bonded in three dimensions, it lay typically 13% above single crystals' measured values and 50% above polycrystals', and one in ten was off by a factor of 2. None of those was a metal or a magnet, or held hydrogen."}, "notes": ["The crystal is taken as perfectly ordered, and any mixing of its elements on one kind of site, as in a solid solution, would usually lower the conductivity, and greatly if their masses differ widely.", "The conductivity is a mean over directions, for the perfect lattice as it is at 0 K, whether or not that survives to this temperature.", "The force constants were fitted to the forces in 126 randomly displaced supercells, with Born charges found by perturbation theory with PBEsol+U, on the crystal as relaxed in that, with a U of 2.8 eV on Cr and 3.9 eV on Mn.", "The forces are those of the ferromagnetic state that was calculated, at 0 K. Heat that the spins carry is left out, and so is their scattering of phonons. That scattering would lower the lattice's part, above all where the spins are disordered. In our test at 300 K, MnF₂, MnO and MnTe, and NiO and Fe₂O₃ with a U, came out at 0.7 to 1.4 times their measured conductivities, but Cr₂O₃ at 3.4 times.", "The strongest bonds set the cubic forces' share, which says little of a loosely held atom.", "The carriers' medians are weighted by the heat that each mode carries, and that of the free path needn't be the product of the other two. These medians follow whichever modes still carry the heat, so more scattering can raise them.", "The carriers' speed along a direction is only its part that way, and the figures that name no direction are of the mean.", "Branches are counted from the lowest at each wavevector.", "The phonons' mesh has 810 wavevectors, and a listed mode's share of the heat is that of all its equivalent wavevectors together. The modes nearest Γ also stand for the longer waves that the mesh misses, so their shares, and those of the lowest frequencies, depend on the mesh.", "Tunnelling between branches is in the conductivity, and is left out of the shares of the heat and of the medians.", "An element's sites are numbered in the order in which the structure lists them.", "The heat capacity and the diffusivity too are the vibrations' alone.", "Wavevectors q are in the reciprocal axes of the conventional cell.", "The remaining notes are on the crystal's structure and ground state.", "In our tests on five chlorides and bromides, the gap in r²SCAN with a U was up to 1.5 eV too narrow. We have tested no fluoride, whose gap may be several eV too narrow.", "r²SCAN+U can choose the wrong magnetic order, or give one to a crystal that really has none."], "caution": "The crystal's structure or ground state is in some doubt; see the notes after the results.", "structure": {"cell": {"a": 4.639, "c": 11.409}, "sites": [["Mn", "2a", 0, 0, 0], ["Cr", "4e", 0, 0, 0.3147], ["F", "8i", 0.2049, 0.2049, 0.1889], ["F", "8i", 0.2131, 0.2131, 0.4237]], "relaxed_in": "r²SCAN+U (U = 1.7 eV on Mn and 1 eV on Cr)", "starting_structure": "a calculated one from the Open Quantum Materials Database"}, "values": {"conductivity_W_per_m_K": 4.9, "conductivity_by_axis_W_per_m_K": {"a": 6.0, "b": 6.0, "c": 2.8}, "isotopically_pure_conductivity_W_per_m_K": 4.9, "conductivity_in_100_nm_grains_W_per_m_K": 4.0, "conductivity_by_axis_within_one_100_nm_grain_W_per_m_K": {"a": 4.9, "b": 4.9, "c": 2.2}, "frequency_below_which_heat_is_carried_in_100_nm_grains_cm-1": {"50%": 95, "90%": 246}, "percent_of_heat_by_the_lowest_three_branches_in_100_nm_grains": 63, "lattice_thermal_diffusivity_mm2_per_s": 1.6, "isochoric_heat_capacity_MJ_per_m3_K": 3.03, "heat_carriers": {"median_free_path_nm": 10, "median_speed_km_per_s": 2.8, "median_lifetime_ps": 3.7, "percent_of_heat_capacity_that_carries_half_the_heat": 2.0}, "heat_carriers_along_the_best_direction": {"median_speed_km_per_s": 2.2, "median_lifetime_ps": 3.5, "percent_of_heat_capacity_that_carries_half_the_heat": 1.3}, "heat_carriers_along_the_worst_direction": {"median_speed_km_per_s": 1.8, "median_lifetime_ps": 4.6, "percent_of_heat_capacity_that_carries_half_the_heat": 0.55}, "frequency_below_which_heat_is_carried_cm-1": {"50%": 80, "90%": 236}, "percent_of_heat_by_frequency_cm-1": {"0 to 50": 21, "50 to 100": 42, "100 to 150": 15, "150 to 200": 7, "200 to 250": 7, "250 to 300": 3, "over 300": 4}, "percent_of_heat_by_branch": {"1": 22, "2": 24, "3": 23, "4": 6, "5": 2, "6": 2, "7 to 33": 21}, "modes_that_carry_the_most_heat": [{"branch": 3, "at": "q = (1/9, 0, 0)", "equivalent_wavevectors": 4, "frequency_cm-1": 51, "speed_km_per_s": 6.2, "lifetime_ps": 19, "percent_of_heat": 5.8}, {"branch": 3, "at": "q = (1/9, 0, 1/5)", "equivalent_wavevectors": 8, "frequency_cm-1": 60, "speed_km_per_s": 5.7, "lifetime_ps": 9.4, "percent_of_heat": 3.7}, {"branch": 2, "at": "q = (1/9, 0, 1/5)", "equivalent_wavevectors": 8, "frequency_cm-1": 38, "speed_km_per_s": 3.7, "lifetime_ps": 14, "percent_of_heat": 2.3}, {"branch": 1, "at": "q = (1/9, 0, 0)", "equivalent_wavevectors": 4, "frequency_cm-1": 23, "speed_km_per_s": 3.0, "lifetime_ps": 32, "percent_of_heat": 2.2}, {"branch": 3, "at": "q = (1/9, 1/9, 1/5)", "equivalent_wavevectors": 8, "frequency_cm-1": 83, "speed_km_per_s": 5.8, "lifetime_ps": 5.6, "percent_of_heat": 2.1}, {"branch": 1, "at": "q = (1/9, 1/9, 0)", "equivalent_wavevectors": 4, "frequency_cm-1": 31, "speed_km_per_s": 2.8, "lifetime_ps": 39, "percent_of_heat": 2.0}, {"branch": 1, "at": "q = (1/9, 0, 1/5)", "equivalent_wavevectors": 8, "frequency_cm-1": 27, "speed_km_per_s": 2.6, "lifetime_ps": 24, "percent_of_heat": 1.9}, {"branch": 1, "at": "q = (1/9, 1/9, 1/5)", "equivalent_wavevectors": 8, "frequency_cm-1": 35, "speed_km_per_s": 2.8, "lifetime_ps": 22, "percent_of_heat": 1.9}], "heat_capacity_weighted_anharmonic_linewidth_percent_of_frequency": 2.2, "cubic_forces_at_classical_thermal_displacements_percent_of_harmonic": 17, "four_phonon_percent_of_heat_carrying_phonons_scattering": 12, "tunnelling_percent_of_conductivity": 10}, "ground_state": {"method": "r²SCAN+U", "program": "dft", "energy_above_hull_meV_per_atom": 42, "magnetic_order": "ferromagnetic", "kind_of_order_is_decided_in_this_method": false}, "notes_on_the_results": {"notes": ["The conductivity would be 13% higher without four-phonon scattering, and 1% lower in the relaxation-time approximation.", "Our own correction for the longest sound waves, which phono3py's mesh samples poorly, gives 10% of the conductivity.", "The grains' walls are taken to scatter every phonon. The conductivity in grains includes 0.48 W/(m K) of tunnelling, which was calculated again with the walls' scattering added to the modes' widths. The values by axis within one grain include tunnelling.", "Tunnelling isn't calculated again for the mean values without four-phonon scattering and with one isotope of each element, but is held at 0.47 W/(m K).", "By the fitted force constants, the lowest optical mode at Γ is 110 cm⁻¹, moving the atoms mostly perpendicular to c, with 100% of its kinetic energy on F (70% on F1 and 30% on F2); and the lowest mode of the waves that double the cell, at the zone-boundary point q = (0, 0, 1), is 36 cm⁻¹, moving the atoms mostly perpendicular to c, with 100% of its kinetic energy on F (51% on F2 and 49% on F1). Under 40 cm⁻¹ the fit can be off by tens of cm⁻¹, and can hide a weak instability. A mode can be low because its atoms are heavy, so these shares needn't show which atom is held most loosely.", "A separate calculation of its harmonic spectrum, by frozen waves, found no imaginary mode at its own wavevectors.", "The remaining notes are on the crystal's structure and ground state.", "The magnetic order is undecided, since the lowest states are too close to rank with confidence.", "The gap depends on the order: in r²SCAN+U and on the same k-points, another state, with opposed spins and no net moment, has a gap that is 0.22 eV wider."]}, "run_times": {"this_property": ["Drawing of randomly displaced supercells: 2 s on 4 vCPUs (AMD EPYC).", "r²SCAN+U single point, 96 runs (spin-polarised): from 10 s (55 atoms, 6 k-points) to 25 s (55 atoms, 12 k-points) on 16 vCPUs, summing to 24 min.", "r²SCAN+U single point, 34 runs (spin-polarised): from 20 s (33 atoms, 6 k-points) to 38 s (44 atoms, 6 k-points) on 4 vCPUs (AMD EPYC), summing to 16 min.", "PBEsol+U single point, 2 runs (11 atoms, spin-polarised): 8 s (75 k-points) and 14 s (288 k-points) on 4 vCPUs (AMD EPYC).", "PBEsol+U relaxation (11 atoms, 75 k-points, spin-polarised, 5 steps): 12 s on 4 vCPUs (AMD EPYC).", "PBEsol+U single point with band energies, 3 runs (11 atoms, 288 k-points, spin-polarised): from 19 s (bands at 33 k-points) to 24 s (bands at 29 k-points) on 4 vCPUs (AMD EPYC), summing to 67 s.", "PBEsol+U DFPT permittivity and Born charges with their ground state (11 atoms, 128 k-points, further k-points of its own for the field's response, spin-polarised): 21 s on 16 vCPUs (AMD EPYC).", "phono3py and FourPhonon, phonon Boltzmann transport with three-phonon scattering and randomly sampled four-phonon processes, after a fit of force constants to given forces (11 atoms, 810 three-phonon q-points): 3.0 min on 16 vCPUs (AMD EPYC).", "Together these used 8.6 vCPU-hours."]}}